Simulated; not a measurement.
{"formula": "Sr2CoReO6", "space_group": "R-3", "property": "lattice thermal conductivity", "of": {"temperature_K": 300}, "method": {"name": "the phonons' Boltzmann equation with three-phonon, four-phonon and isotope scattering but none by electrons or spins, and wave-like tunnelling between branches, on forces from r²SCAN+U", "program": "The DFT code, phono3py 4.13 and FourPhonon 1.3, with our own scripts for the force constants", "known_error": "Our test against measurement left out runs that failed such a check."}, "notes": ["The supercells' electrons are smeared by 0.2 eV, which weakens any anomaly that comes from the Fermi surface.", "Wavevectors q are in the reciprocal axes of the conventional cell.", "The values leave out spin–orbit coupling.", "The remaining notes are on the crystal's structure and ground state.", "The magnetic orders were compared without spin–orbit coupling, which is strong on Re, and can change which is lowest.", "r²SCAN+U can choose the wrong magnetic order, or give one to a crystal that really has none.", "With a U, an order of the d orbitals can distort a crystal far more than it really does."], "caution": "Some of these results are doubtful; see the notes after them.", "structure": {"cell": {"a": 5.625, "c": 13.525}, "sites": [["Sr", "6c", 0, 0, 0.2504], ["Co", "3a", 0, 0, 0], ["Re", "3b", 0, 0, 0.5], ["O", "18f", 0.0135, 0.4615, 0.2465]], "relaxed_in": "r²SCAN+U (U = 2.3 eV on Co)", "starting_structure": "a measured one from the Crystallography Open Database"}, "values": {"conductivity_W_per_m_K": null}, "ground_state": {"method": "r²SCAN+U", "program": "dft", "energy_above_hull_meV_per_atom": 0, "magnetic_order": "ferrimagnetic"}, "notes_on_the_results": {"notes": ["Those differ slightly, which adds to the error of any difference between the runs, and can by itself fail a check.", "The conductivity isn't settled, since the fitted force constants miss the cubic forces by 25.1%, where the limit is 25%. That is a failure of the fit, which in a magnet or a metal can come of the electrons changing their state as the atoms move.", "The solution itself came to 1.98 W/(m K), as a mean over directions. That and the figures below may be far off, and count as no values. The force constants were fitted to the forces in 142 randomly displaced supercells, without the long-range forces of Born charges, which need a gap.", "By direction, the solution came to 1.88 W/(m K) in the plane of a and b, and 2.17 along c.", "The forces are those of the ferrimagnetic state that was calculated, at 0 K. Heat that the spins carry is left out, and so is their scattering of phonons. That scattering would lower the lattice's part, above all where the spins are disordered. In r²SCAN+U the crystal has no gap, or one of under 0.1 eV. Heat that electrons carry, which is most of a good metal's, is left out, and so is their scattering of phonons. In our test, InAs, InSb and black phosphorus, whose calculated gaps are under 0.1 eV, came within 13% of their measured conductivities. Cu, TiC and θ-TaN came within 15% of the lattice's part in published calculations that have that scattering, but W was 4 times as high. Al was about 2 to 3.5 times as high as published even without it. TiN, HfN, TaC and NbC, which were checked for their high values, were 4 to 9 times as high as published lattice parts.", "The heat capacity is 2.76 MJ/(m³ K). In displacements as large as classical thermal motion's, the cubic forces are 15% of the harmonic ones. The strongest bonds set that figure, which says little of a loosely held atom. Over all the modes, most of which carry little heat, the phonons' widths are on average 4.3% of their frequencies. Four-phonon collisions make 19% of the scattering of those that carry the heat.", "Half of the heat is carried by phonons below 90 cm⁻¹, and nine tenths below 507, in a spectrum that reaches 803 and whose widest gap runs from 666 to 721. Half is carried by free paths of over 2.2 nm, in modes that hold 7.1% of the heat capacity. Half is carried by phonons that are faster than 2.3 km/s, and half by those that live longer than 1.5 ps. These medians follow whichever modes still carry the heat, so more scattering can raise them.", "By frequency, in steps of 100 cm⁻¹ from zero, the shares of the heat are 54, 17, 5, 7, 6 and 8%, with 3% above 600. By branch, counted from the lowest at each wavevector, the first 6 carry 16, 25, 8, 6, 3 and 1%, and the other 24 together 41%.", "These are the 8 modes with the largest shares of the heat on this mesh of 1,215 wavevectors, each with its number of equivalent wavevectors, its frequency, speed and lifetime, and their joint share: branch 2 at q = (1/9, 0, 0), ×6, 22 cm⁻¹, 3.0 km/s, 6.6 ps, 1.3%; branch 3 at q = (0, 0, 1/5), ×2, 28 cm⁻¹, 5.7 km/s, 8.5 ps, 1.2%; branch 3 at q = (1/9, 0, 1/5), ×6, 52 cm⁻¹, 5.3 km/s, 1.8 ps, 0.9%; branch 1 at q = (1/9, 0, 0), ×6, 18 cm⁻¹, 3.1 km/s, 3.9 ps, 0.8%; branch 2 at q = (1/9, 0, 1/5), ×6, 26 cm⁻¹, 3.0 km/s, 5.1 ps, 0.8%; branch 1 at q = (0, 1/9, 1/5), ×6, 26 cm⁻¹, 3.0 km/s, 4.7 ps, 0.8%; branch 2 at q = (1/9, 1/9, 0), ×6, 40 cm⁻¹, 2.8 km/s, 6.5 ps, 0.7%; branch 2 at q = (0, 1/9, 2/5), ×6, 37 cm⁻¹, 2.9 km/s, 6.4 ps, 0.7%. The modes nearest Γ also stand for the longer waves that the mesh misses, so their shares, and those of the lowest frequencies, depend on the mesh. The four-phonon rates are sampled at random, so the lifetime and share of a mode that is scattered mostly that way can be far off.", "It would be 25% higher without four-phonon scattering, the same with one isotope of each element, and 2% lower by relaxation times, which treat every collision as resisting the flow. Tunnelling between modes gives 20% of it, or 0.39 W/(m K), which is left out of the shares of the heat above. Our own correction for the longest sound waves, which phono3py's mesh samples poorly, gives 3% of the conductivity. In grains of 100 nm, whose walls scatter every phonon, it is 1.89 W/(m K), or 95% as much. That includes 0.39 W/(m K) of tunnelling, which was calculated again with the walls' scattering added to the modes' widths. Of the heat in those grains, tunnelling aside, half is carried below 96 cm⁻¹ and nine tenths below 511, and the lowest three branches carry 46%. With tunnelling, the conductivity within such a grain is 1.82 W/(m K) along a, 1.82 along b and 2.05 along c. Tunnelling isn't calculated again for the mean values without four-phonon scattering and with one isotope of each element, but is held at 0.39 W/(m K).", "By the fitted force constants, the lowest optical mode at Γ is 44 cm⁻¹, with 94% of its kinetic energy on O; and the lowest mode of the waves that double the cell, at q = (0, 1/2, 1), is 61 cm⁻¹, with 58% of its kinetic energy on O and 42% on Sr. A mode can be low because its atoms are heavy, so these shares needn't show which atom is held most loosely.", "At 300 K its phonons are strongly damped. Heat then also shifts their frequencies, which is left out, and can change the value by a third or more.", "A separate calculation of its harmonic spectrum, by frozen waves, found no imaginary mode at its own wavevectors.", "The remaining notes are on the crystal's structure and ground state.", "The crystal's relaxation began in space group I4/m with 10 atoms in the primitive cell, and didn't keep that symmetry.", "The lowest calculated mixture of competing phases rests on the fitted energy of Co, with which that metal's compounds are usually off by 0.1 eV for each of its atoms, and seldom by over 0.3. Alloys and other metal-rich compounds of Co are left out in r²SCAN+U, and one of them might lower the mixture.", "The crystal comes out as a metal with its U, which suits insulators: a U favours moments, and an order of charges or orbitals that would open a gap can be missed.", "Spin–orbit coupling takes the ground state's density of states at the Fermi level from 0.11 to 0.15 per eV per atom."]}, "run_times": {"this_property": ["Drawing of randomly displaced supercells: 2 s on 4 vCPUs (AMD EPYC).", "r²SCAN+U single point, 142 runs (spin-polarised): from 46 s (30 atoms, 50 k-points) to 10 min (50 atoms, 50 k-points) on 16 vCPUs, summing to 5.8 h.", "r²SCAN+U single point, with its SCF unconverged, 4 runs (spin-polarised): from 8.3 min (40 atoms, 45 k-points) to 3.3 h (50 atoms, 30 k-points) on 16 vCPUs (AMD EPYC), summing to 4.0 h.", "r²SCAN+U single point, 2 runs (spin-polarised): 18 min (40 atoms, 45 k-points) and 50 min (50 atoms, 30 k-points) on 16 vCPUs (AMD EPYC).", "r²SCAN+U single point, 2 runs (50 atoms, 50 k-points, spin-polarised): 29 min each on 32 vCPUs (AMD EPYC).", "phono3py and FourPhonon, phonon Boltzmann transport with three-phonon scattering and randomly sampled four-phonon processes, after a fit of force constants to given forces (10 atoms, 1,215 three-phonon q-points): 5.3 min on 16 vCPUs (AMD EPYC).", "Together these used 207 vCPU-hours."]}}